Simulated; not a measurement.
{"material": "monolayer MoTe₂ on In(001)", "family": "contacts to monolayer semiconductors", "design": {"channel": "MoTe2", "contact": "In", "face": "(001)"}, "system": "monolayer MoTe₂ on In(001)", "channel": "MoTe₂", "contact": "In", "contact_structure": "body-centred tetragonal", "contact_face": "(001)", "method": "One unstrained sheet on a slab of the contact, relaxed in r²SCAN+rVV10 by our DFT code, with 0.1 eV of Gaussian smearing, from a structure that the learned potential PET-MAD had chosen and relaxed. The free sheet's HSE06 band edges, with spin–orbit shifts from r²SCAN in VASP, are placed by the electrostatic potential at the sheet's innermost atoms. The values are the cells' weighted mean.", "check_against_measurements": {"summary": "Against published spectra of 18 monolayers on clean conductors (such as those of Bruix et al.), hole barriers were 0.20 eV off (root mean square, and 0.64 at worst), and the change from one channel to another 0.13 eV off, while three monolayer transistors' electron barriers (Xing et al. and Liu et al.) were 0.16 to 0.63 eV under the calculated ones. The change from one contact to another is much less sure: in those spectra it was 0.23 eV off, no better than predicting no change (0.20), and in devices, mostly of thicker flakes that were calculated as one sheet, it was 0.34 eV off against 0.42, a gain that rests on one laboratory's series, with only 5 of 14 large calculated changes measured at half their size or more. One more measured contact gave no result, as its relaxation didn't settle. A later comparison, with one spectrum each of MoSSe, WSSe, PtTe₂, phosphorene, arsenene and PbI₂ (such as that of Sakano et al.), was worse: their hole barriers were 0.38 eV off (0.73 for phosphorene), and a change of channel 0.41 eV, against 0.73 for predicting none. Beyond those, only the dichalcogenides of Mo and W, PtSe₂, InSe and GaSe were compared. The other properties, the metallic compounds and most of the other contacts weren't.", "properties": {"electron barrier": {"bar": "missed, with an error of 0.23 eV in a change of contact in spectra, against 0.20 for predicting no change, though it met the bar in devices and, over all the spectra, for a change of channel", "least_change_taken_as_resolved": "0.45 eV"}, "hole barrier": {"bar": "missed, with an error of 0.23 eV in a change of contact in spectra, against 0.20 for predicting no change, though it met the bar in devices and, over all the spectra, for a change of channel", "least_change_taken_as_resolved": "0.45 eV"}}, "failed": {"a barrier's change between two contacts, against spectra": "an error in a change of 0.23 eV, against a bar of 0.40 and 0.20 for predicting no change, though it beat that against devices"}}, "limits": "This is an ideal, clean and static contact to an undoped sheet, unlike a metal that is evaporated straight onto one. The free sheet's edges are moved rigidly, which leaves out the contact's screening of the gap and the mixing of their states. Barriers read from transistors can be far lower. Only Fe, Co and Ni have spin, and no charge density wave is looked for. The sheet can shift one thin slab's work function by up to about 0.3 eV.", "definitions": "The electron barrier is the sheet's conduction edge less the Fermi level, and the hole barrier the Fermi level less its valence edge. The spacing is between the two facing planes of atoms. The work of separation parts the two without letting either relax.", "free_sheet": {"lattice_A": [3.539, 3.539], "ionisation_energy_eV": 5.079, "electron_affinity_eV": 3.703}, "values": {"electron_barrier_eV": 0.468, "hole_barrier_eV": 0.908, "work_function_of_slab_underside_eV": 4.03, "vacuum_level_change_on_adding_sheet_eV": 0.142, "rigid_work_of_separation_J_per_m2": 0.424, "spacing_between_outer_planes_A": 3.374}, "cells": [{"contact_thickness": "4 planes", "contact_strains": [0.0126, -0.0256], "area_A2": 162.68, "weight": 0.5, "values": {"electron_barrier_eV": 0.45, "hole_barrier_eV": 0.926, "work_function_of_slab_underside_eV": 4.029, "vacuum_level_change_on_adding_sheet_eV": 0.126, "rigid_work_of_separation_J_per_m2": 0.414, "spacing_between_outer_planes_A": 3.379}, "largest_force_eV_per_A": 0.014, "structure_from_learned_potential": {"cell_A": [[-3.539, 12.259, 0.0], [-12.386, -3.065, 0.0], [0.0, 0.0, 28.481]], "symbols": ["Mo", "Te", "Te", "Mo", "Te", "Te", "Mo", "Te", "Te", "Mo", "Te", "Te", "Mo", "Te", "Te", "Mo", "Te", "Te", "Mo", "Te", "Te", "Mo", "Te", "Te", "Mo", "Te", "Te", "Mo", "Te", "Te", "Mo", "Te", "Te", "Mo", "Te", "Te", "Mo", "Te", "Te", "Mo", "Te", "Te", "Mo", "Te", "Te", "In", "In", "In", "In", "In", "In", "In", "In", "In", "In", "In", "In", "In", "In", "In", "In", "In", "In", "In", "In", "In", "In", "In", "In", "In", "In", "In", "In", "In", "In", "In", "In", "In", "In", "In", "In", "In", "In", "In", "In", "In", "In", "In", "In", "In", "In", "In", "In", "In", "In", "In", "In", "In", "In", "In", "In", "In", "In", "In", "In", "In", "In", "In", "In"], "positions_A": [[-24.796, 7.172, 19.684], [-24.792, 9.211, 21.481], [-24.792, 9.212, 17.876], [-26.559, 10.233, 19.691], [-26.56, 12.278, 21.481], [-26.558, 12.275, 17.891], [-28.332, 13.3, 19.689], [-28.334, 15.344, 21.478], [-28.335, 15.341, 17.886], [-21.262, 7.175, 19.678], [-21.258, 9.212, 21.474], [-21.26, 9.218, 17.872], [-23.027, 10.237, 19.684], [-23.024, 12.278, 21.479], [-23.024, 12.279, 17.877], [-24.792, 13.303, 19.685], [-24.795, 15.346, 21.475], [-24.802, 15.343, 17.873], [-26.567, 16.368, 19.683], [-26.565, 18.409, 21.475], [-26.57, 18.408, 17.872], [-17.726, 7.177, 19.675], [-17.721, 9.211, 21.475], [-17.721, 9.22, 17.872], [-19.491, 10.237, 19.682], [-19.489, 12.276, 21.478], [-19.486, 12.281, 17.886], [-21.26, 13.301, 19.683], [-21.261, 15.346, 21.472], [-21.26, 15.344, 17.882], [-23.034, 16.37, 19.675], [-23.03, 18.409, 21.468], [-23.032, 18.412, 17.866], [-14.181, 7.174, 19.683], [-14.179, 9.212, 21.479], [-14.178, 9.212, 17.877], [-15.949, 10.233, 19.685], [-15.946, 12.274, 21.481], [-15.942, 12.275, 17.891], [-17.717, 13.3, 19.689], [-17.719, 15.343, 21.48], [-17.712, 15.341, 17.892], [-19.49, 16.367, 19.68], [-19.492, 18.409, 21.472], [-19.489, 18.411, 17.882], [-11.932, 6.899, 14.558], [-8.855, 7.675, 14.549], [-5.756, 8.431, 14.536], [-2.638, 9.184, 14.542], [-11.044, 3.836, 14.547], [-7.947, 4.602, 14.534], [-4.848, 5.356, 14.543], [-1.753, 6.121, 14.542], [-10.149, 0.754, 14.518], [-7.051, 1.527, 14.524], [-3.974, 2.29, 14.559], [-0.88, 3.052, 14.547], [-9.27, -2.314, 14.524], [-6.192, -1.53, 14.568], [-3.108, -0.763, 14.549], [0.006, -0.013, 14.534], [-10.838, 8.811, 11.984], [-7.741, 9.577, 11.984], [-4.645, 10.343, 11.984], [-13.934, 8.045, 11.984], [-9.953, 5.746, 11.984], [-6.856, 6.512, 11.984], [-3.76, 7.279, 11.984], [-13.049, 4.98, 11.984], [-9.068, 2.682, 11.984], [-5.972, 3.448, 11.984], [-2.875, 4.214, 11.984], [-12.165, 1.915, 11.984], [-8.183, -0.383, 11.984], [-5.087, 0.383, 11.984], [-1.991, 1.149, 11.984], [-11.28, -1.149, 11.984], [-6.193, -1.532, 9.507], [-3.096, -0.766, 9.507], [0.0, 0.0, 9.507], [-9.289, -2.298, 9.507], [-8.847, 7.662, 9.507], [-5.75, 8.428, 9.507], [-2.654, 9.194, 9.507], [-11.943, 6.896, 9.507], [-7.962, 4.597, 9.507], [-4.866, 5.363, 9.507], [-1.769, 6.129, 9.507], [-11.059, 3.831, 9.507], [-7.078, 1.532, 9.507], [-3.981, 2.298, 9.507], [-0.885, 3.065, 9.507], [-10.174, 0.766, 9.507], [-5.087, 0.383, 7.0], [-1.991, 1.149, 7.0], [-11.28, -1.149, 7.0], [-8.183, -0.383, 7.0], [-7.741, 9.577, 7.0], [-4.645, 10.343, 7.0], [-13.934, 8.045, 7.0], [-10.838, 8.811, 7.0], [-6.856, 6.512, 7.0], [-3.76, 7.279, 7.0], [-13.049, 4.98, 7.0], [-9.953, 5.746, 7.0], [-5.972, 3.448, 7.0], [-2.875, 4.214, 7.0], [-12.165, 1.915, 7.0], [-9.068, 2.682, 7.0]]}, "structure_after_dft": {"cell_A": [[-3.539, 12.259, 0.0], [-12.386, -3.065, 0.0], [0.0, 0.0, 28.481]], "symbols": ["Mo", "Te", "Te", "Mo", "Te", "Te", "Mo", "Te", "Te", "Mo", "Te", "Te", "Mo", "Te", "Te", "Mo", "Te", "Te", "Mo", "Te", "Te", "Mo", "Te", "Te", "Mo", "Te", "Te", "Mo", "Te", "Te", "Mo", "Te", "Te", "Mo", "Te", "Te", "Mo", "Te", "Te", "Mo", "Te", "Te", "Mo", "Te", "Te", "In", "In", "In", "In", "In", "In", "In", "In", "In", "In", "In", "In", "In", "In", "In", "In", "In", "In", "In", "In", "In", "In", "In", "In", "In", "In", "In", "In", "In", "In", "In", "In", "In", "In", "In", "In", "In", "In", "In", "In", "In", "In", "In", "In", "In", "In", "In", "In", "In", "In", "In", "In", "In", "In", "In", "In", "In", "In", "In", "In", "In", "In", "In", "In"], "positions_A": [[-24.798, 7.169, 19.713], [-24.79, 9.21, 21.512], [-24.792, 9.21, 17.911], [-26.558, 10.23, 19.72], [-26.559, 12.276, 21.514], [-26.56, 12.274, 17.924], [-28.329, 13.297, 19.722], [-28.336, 15.345, 21.511], [-28.336, 15.339, 17.923], [-21.265, 7.174, 19.706], [-21.259, 9.213, 21.506], [-21.26, 9.219, 17.905], [-23.026, 10.236, 19.713], [-23.026, 12.278, 21.51], [-23.025, 12.28, 17.912], [-24.793, 13.302, 19.716], [-24.797, 15.347, 21.508], [-24.802, 15.343, 17.909], [-26.567, 16.366, 19.713], [-26.566, 18.409, 21.506], [-26.572, 18.406, 17.905], [-17.728, 7.174, 19.707], [-17.723, 9.213, 21.507], [-17.722, 9.218, 17.909], [-19.49, 10.235, 19.713], [-19.49, 12.278, 21.511], [-19.486, 12.281, 17.923], [-21.259, 13.301, 19.715], [-21.266, 15.348, 21.506], [-21.261, 15.346, 17.918], [-23.035, 16.37, 19.707], [-23.035, 18.412, 21.502], [-23.037, 18.413, 17.901], [-14.182, 7.17, 19.715], [-14.18, 9.212, 21.51], [-14.181, 9.211, 17.912], [-15.95, 10.23, 19.716], [-15.944, 12.273, 21.514], [-15.944, 12.275, 17.925], [-17.714, 13.295, 19.722], [-17.72, 15.344, 21.514], [-17.715, 15.34, 17.935], [-19.491, 16.366, 19.716], [-19.497, 18.412, 21.506], [-19.492, 18.409, 17.918], [-11.959, 6.853, 14.558], [-8.891, 7.678, 14.541], [-5.792, 8.45, 14.521], [-2.669, 9.16, 14.539], [-11.032, 3.805, 14.536], [-7.944, 4.619, 14.516], [-4.845, 5.392, 14.54], [-1.741, 6.111, 14.551], [-10.122, 0.735, 14.513], [-7.034, 1.549, 14.527], [-3.954, 2.332, 14.559], [-0.85, 3.052, 14.537], [-9.284, -2.347, 14.527], [-6.215, -1.522, 14.561], [-3.135, -0.739, 14.541], [-0.012, -0.03, 14.516], [-10.838, 8.811, 11.995], [-7.741, 9.577, 11.995], [-4.645, 10.343, 11.995], [-13.934, 8.045, 11.995], [-9.953, 5.746, 11.995], [-6.856, 6.512, 11.995], [-3.76, 7.279, 11.995], [-13.049, 4.98, 11.995], [-9.068, 2.682, 11.995], [-5.972, 3.448, 11.995], [-2.875, 4.214, 11.995], [-12.165, 1.915, 11.995], [-8.183, -0.383, 11.995], [-5.087, 0.383, 11.995], [-1.991, 1.149, 11.995], [-11.28, -1.149, 11.995], [-6.193, -1.532, 9.458], [-3.096, -0.766, 9.458], [0.0, 0.0, 9.458], [-9.289, -2.298, 9.458], [-8.847, 7.662, 9.458], [-5.75, 8.428, 9.458], [-2.654, 9.194, 9.458], [-11.943, 6.896, 9.458], [-7.962, 4.597, 9.458], [-4.866, 5.363, 9.458], [-1.769, 6.129, 9.458], [-11.059, 3.831, 9.458], [-7.078, 1.532, 9.458], [-3.981, 2.298, 9.458], [-0.885, 3.065, 9.458], [-10.174, 0.766, 9.458], [-5.087, 0.383, 6.945], [-1.991, 1.149, 6.945], [-11.28, -1.149, 6.945], [-8.183, -0.383, 6.945], [-7.741, 9.577, 6.945], [-4.645, 10.343, 6.945], [-13.934, 8.045, 6.945], [-10.838, 8.811, 6.945], [-6.856, 6.512, 6.945], [-3.76, 7.279, 6.945], [-13.049, 4.98, 6.945], [-9.953, 5.746, 6.945], [-5.972, 3.448, 6.945], [-2.875, 4.214, 6.945], [-12.165, 1.915, 6.945], [-9.068, 2.682, 6.945]]}}, {"contact_thickness": "5 planes", "contact_strains": [0.0126, -0.0256], "area_A2": 162.68, "weight": 0.5, "values": {"electron_barrier_eV": 0.486, "hole_barrier_eV": 0.89, "work_function_of_slab_underside_eV": 4.031, "vacuum_level_change_on_adding_sheet_eV": 0.158, "rigid_work_of_separation_J_per_m2": 0.433, "spacing_between_outer_planes_A": 3.369}, "largest_force_eV_per_A": 0.019, "structure_from_learned_potential": {"cell_A": [[-3.539, 12.259, 0.0], [-12.386, -3.065, 0.0], [0.0, 0.0, 31.047]], "symbols": ["Mo", "Te", "Te", "Mo", "Te", "Te", "Mo", "Te", "Te", "Mo", "Te", "Te", "Mo", "Te", "Te", "Mo", "Te", "Te", "Mo", "Te", "Te", "Mo", "Te", "Te", "Mo", "Te", "Te", "Mo", "Te", "Te", "Mo", "Te", "Te", "Mo", "Te", "Te", "Mo", "Te", "Te", "Mo", "Te", "Te", "Mo", "Te", "Te", "In", "In", "In", "In", "In", "In", "In", "In", "In", "In", "In", "In", "In", "In", "In", "In", "In", "In", "In", "In", "In", "In", "In", "In", "In", "In", "In", "In", "In", "In", "In", "In", "In", "In", "In", "In", "In", "In", "In", "In", "In", "In", "In", "In", "In", "In", "In", "In", "In", "In", "In", "In", "In", "In", "In", "In", "In", "In", "In", "In", "In", "In", "In", "In", "In", "In", "In", "In", "In", "In", "In", "In", "In", "In", "In", "In", "In", "In", "In", "In"], "positions_A": [[-12.263, -0.027, 22.242], [-12.259, 2.011, 24.038], [-12.264, 2.014, 20.435], [-14.029, 3.034, 22.249], [-14.025, 5.074, 24.044], [-14.027, 5.076, 20.443], [-15.793, 6.099, 22.255], [-15.796, 8.143, 24.043], [-15.8, 8.14, 20.448], [-8.729, -0.025, 22.236], [-8.725, 2.011, 24.033], [-8.725, 2.018, 20.432], [-10.495, 3.037, 22.242], [-10.492, 5.074, 24.04], [-10.491, 5.082, 20.44], [-12.262, 6.1, 22.247], [-12.261, 8.143, 24.038], [-12.262, 8.142, 20.442], [-14.032, 9.167, 22.244], [-14.031, 11.209, 24.033], [-14.036, 11.207, 20.433], [-5.186, -0.026, 22.244], [-5.186, 2.012, 24.037], [-5.183, 2.015, 20.442], [-6.956, 3.037, 22.243], [-6.953, 5.072, 24.042], [-6.951, 5.08, 20.446], [-8.723, 6.098, 22.251], [-8.724, 8.141, 24.043], [-8.717, 8.142, 20.457], [-10.496, 9.166, 22.244], [-10.496, 11.209, 24.033], [-10.493, 11.209, 20.443], [-1.643, -0.028, 22.252], [-1.643, 2.014, 24.04], [-1.647, 2.01, 20.442], [-3.414, 3.036, 22.248], [-3.41, 5.073, 24.044], [-3.41, 5.075, 20.443], [-5.18, 6.095, 22.254], [-5.178, 8.138, 24.047], [-5.175, 8.138, 20.46], [-6.95, 9.163, 22.256], [-6.954, 11.208, 24.043], [-6.948, 11.204, 20.458], [-11.92, 6.918, 17.066], [-8.827, 7.646, 17.101], [-5.736, 8.423, 17.084], [-2.628, 9.191, 17.065], [-11.057, 3.856, 17.11], [-7.959, 4.59, 17.092], [-4.848, 5.346, 17.067], [-1.742, 6.117, 17.046], [-10.215, 0.794, 17.09], [-7.102, 1.522, 17.07], [-3.988, 2.271, 17.069], [-0.903, 3.057, 17.108], [-9.294, -2.27, 17.072], [-6.179, -1.542, 17.073], [-3.074, -0.771, 17.1], [0.008, 0.006, 17.093], [-10.838, 8.811, 14.541], [-7.741, 9.577, 14.541], [-4.645, 10.343, 14.541], [-13.934, 8.045, 14.541], [-9.953, 5.746, 14.541], [-6.856, 6.512, 14.541], [-3.76, 7.279, 14.541], [-13.049, 4.98, 14.541], [-9.068, 2.682, 14.541], [-5.972, 3.448, 14.541], [-2.875, 4.214, 14.541], [-12.165, 1.915, 14.541], [-8.183, -0.383, 14.541], [-5.087, 0.383, 14.541], [-1.991, 1.149, 14.541], [-11.28, -1.149, 14.541], [-6.193, -1.532, 12.023], [-3.096, -0.766, 12.023], [0.0, 0.0, 12.023], [-9.289, -2.298, 12.023], [-8.847, 7.662, 12.023], [-5.75, 8.428, 12.023], [-2.654, 9.194, 12.023], [-11.943, 6.896, 12.023], [-7.962, 4.597, 12.023], [-4.866, 5.363, 12.023], [-1.769, 6.129, 12.023], [-11.059, 3.831, 12.023], [-7.078, 1.532, 12.023], [-3.981, 2.298, 12.023], [-0.885, 3.065, 12.023], [-10.174, 0.766, 12.023], [-5.087, 0.383, 9.511], [-1.991, 1.149, 9.511], [-11.28, -1.149, 9.511], [-8.183, -0.383, 9.511], [-7.741, 9.577, 9.511], [-4.645, 10.343, 9.511], [-13.934, 8.045, 9.511], [-10.838, 8.811, 9.511], [-6.856, 6.512, 9.511], [-3.76, 7.279, 9.511], [-13.049, 4.98, 9.511], [-9.953, 5.746, 9.511], [-5.972, 3.448, 9.511], [-2.875, 4.214, 9.511], [-12.165, 1.915, 9.511], [-9.068, 2.682, 9.511], [-3.981, 2.298, 7.0], [-0.885, 3.065, 7.0], [-10.174, 0.766, 7.0], [-7.078, 1.532, 7.0], [-6.635, 11.493, 7.0], [-3.539, 12.259, 7.0], [-12.828, 9.96, 7.0], [-9.732, 10.726, 7.0], [-5.75, 8.428, 7.0], [-2.654, 9.194, 7.0], [-11.943, 6.896, 7.0], [-8.847, 7.662, 7.0], [-4.866, 5.363, 7.0], [-1.769, 6.129, 7.0], [-11.059, 3.831, 7.0], [-7.962, 4.597, 7.0]]}, "structure_after_dft": {"cell_A": [[-3.539, 12.259, 0.0], [-12.386, -3.065, 0.0], [0.0, 0.0, 31.047]], "symbols": ["Mo", "Te", "Te", "Mo", "Te", "Te", "Mo", "Te", "Te", "Mo", "Te", "Te", "Mo", "Te", "Te", "Mo", "Te", "Te", "Mo", "Te", "Te", "Mo", "Te", "Te", "Mo", "Te", "Te", "Mo", "Te", "Te", "Mo", "Te", "Te", "Mo", "Te", "Te", "Mo", "Te", "Te", "Mo", "Te", "Te", "Mo", "Te", "Te", "In", "In", "In", "In", "In", "In", "In", "In", "In", "In", "In", "In", "In", "In", "In", "In", "In", "In", "In", "In", "In", "In", "In", "In", "In", "In", "In", "In", "In", "In", "In", "In", "In", "In", "In", "In", "In", "In", "In", "In", "In", "In", "In", "In", "In", "In", "In", "In", "In", "In", "In", "In", "In", "In", "In", "In", "In", "In", "In", "In", "In", "In", "In", "In", "In", "In", "In", "In", "In", "In", "In", "In", "In", "In", "In", "In", "In", "In", "In", "In"], "positions_A": [[-12.267, -0.027, 22.196], [-12.26, 2.013, 23.992], [-12.264, 2.015, 20.39], [-14.028, 3.033, 22.201], [-14.021, 5.074, 23.999], [-14.024, 5.077, 20.401], [-15.789, 6.096, 22.21], [-15.794, 8.143, 24.0], [-15.798, 8.139, 20.41], [-8.734, -0.023, 22.193], [-8.73, 2.016, 23.99], [-8.731, 2.021, 20.391], [-10.497, 3.039, 22.195], [-10.492, 5.077, 23.995], [-10.489, 5.084, 20.4], [-12.259, 6.102, 22.202], [-12.264, 8.146, 23.995], [-12.261, 8.146, 20.403], [-14.032, 9.169, 22.2], [-14.036, 11.213, 23.99], [-14.041, 11.21, 20.392], [-5.188, -0.029, 22.204], [-5.188, 2.015, 23.995], [-5.187, 2.012, 20.404], [-6.959, 3.035, 22.199], [-6.951, 5.074, 23.999], [-6.95, 5.08, 20.408], [-8.719, 6.098, 22.207], [-8.724, 8.143, 24.0], [-8.716, 8.144, 20.423], [-10.494, 9.168, 22.203], [-10.502, 11.214, 23.992], [-10.498, 11.211, 20.407], [-1.641, -0.032, 22.208], [-1.644, 2.015, 23.996], [-1.649, 2.008, 20.402], [-3.416, 3.032, 22.202], [-3.406, 5.073, 23.999], [-3.41, 5.073, 20.402], [-5.176, 6.092, 22.209], [-5.173, 8.137, 24.004], [-5.173, 8.137, 20.422], [-6.944, 9.159, 22.214], [-6.954, 11.21, 24.001], [-6.95, 11.202, 20.424], [-11.927, 6.911, 17.028], [-8.833, 7.652, 17.054], [-5.737, 8.419, 17.046], [-2.633, 9.193, 17.017], [-11.064, 3.846, 17.053], [-7.971, 4.59, 17.045], [-4.856, 5.345, 17.017], [-1.752, 6.119, 17.011], [-10.211, 0.788, 17.049], [-7.101, 1.522, 17.024], [-3.986, 2.277, 17.029], [-0.9, 3.061, 17.053], [-9.292, -2.272, 17.023], [-6.179, -1.541, 17.038], [-3.082, -0.775, 17.054], [0.002, 0.01, 17.045], [-10.838, 8.811, 14.525], [-7.741, 9.577, 14.525], [-4.645, 10.343, 14.525], [-13.934, 8.045, 14.525], [-9.953, 5.746, 14.525], [-6.856, 6.512, 14.525], [-3.76, 7.279, 14.525], [-13.049, 4.98, 14.525], [-9.068, 2.682, 14.525], [-5.972, 3.448, 14.525], [-2.875, 4.214, 14.525], [-12.165, 1.915, 14.525], [-8.183, -0.383, 14.525], [-5.087, 0.383, 14.525], [-1.991, 1.149, 14.525], [-11.28, -1.149, 14.525], [-6.193, -1.532, 12.034], [-3.096, -0.766, 12.034], [0.0, 0.0, 12.034], [-9.289, -2.298, 12.034], [-8.847, 7.662, 12.034], [-5.75, 8.428, 12.034], [-2.654, 9.194, 12.034], [-11.943, 6.896, 12.034], [-7.962, 4.597, 12.034], [-4.866, 5.363, 12.034], [-1.769, 6.129, 12.034], [-11.059, 3.831, 12.034], [-7.078, 1.532, 12.034], [-3.981, 2.298, 12.034], [-0.885, 3.065, 12.034], [-10.174, 0.766, 12.034], [-5.087, 0.383, 9.574], [-1.991, 1.149, 9.574], [-11.28, -1.149, 9.574], [-8.183, -0.383, 9.574], [-7.741, 9.577, 9.574], [-4.645, 10.343, 9.574], [-13.934, 8.045, 9.574], [-10.838, 8.811, 9.574], [-6.856, 6.512, 9.574], [-3.76, 7.279, 9.574], [-13.049, 4.98, 9.574], [-9.953, 5.746, 9.574], [-5.972, 3.448, 9.574], [-2.875, 4.214, 9.574], [-12.165, 1.915, 9.574], [-9.068, 2.682, 9.574], [-3.981, 2.298, 7.106], [-0.885, 3.065, 7.106], [-10.174, 0.766, 7.106], [-7.078, 1.532, 7.106], [-6.635, 11.493, 7.106], [-3.539, 12.259, 7.106], [-12.828, 9.96, 7.106], [-9.732, 10.726, 7.106], [-5.75, 8.428, 7.106], [-2.654, 9.194, 7.106], [-11.943, 6.896, 7.106], [-8.847, 7.662, 7.106], [-4.866, 5.363, 7.106], [-1.769, 6.129, 7.106], [-11.059, 3.831, 7.106], [-7.962, 4.597, 7.106]]}}], "run_times": ["starting structure from the learned potential PET-MAD, 2 runs (109 to 125 atoms): 32 to 42 s each on 16 vCPUs (AMD EPYC).", "r²SCAN+rVV10 relaxation in our DFT code, 2 runs (109 to 125 atoms): 295 to 427 s each on 60 vCPUs (AMD EPYC).", "r²SCAN+rVV10 single point in our DFT code, 2 runs (109 to 125 atoms): 137 to 151 s each on 60 vCPUs (AMD EPYC).", "r²SCAN+rVV10 single points on the whole and its two parts in our DFT code, 2 runs (109 to 125 atoms): 184 to 329 s each on 60 vCPUs (AMD EPYC)."]}